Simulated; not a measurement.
{"formula": "Rb2KFeF6", "space_group": "Fm-3m", "property": "magnetic ground state among collinear orders", "method": {"name": "r²SCAN+U (U = 2.5 eV on Fe)", "program": "dft", "known_error": "On oxides and halides with a U in our tests, it told rightly whether a magnet has a net moment or is an antiferromagnet in 158 of 184, missed measured ordered moments by 0.3 μB on average, and gave an order to 10 of 11 that really have none. Its competing phases and elements may have used one too. Put on one zero, their energies agreed within 0.13 meV per atom in nine of ten, but about one magnetic run in fifty ended in another state."}, "notes": ["The moments are spins alone, and a site's is that within a sphere whose radius is about 0.4 of its atom's shortest bond.", "In our tests on five chlorides and bromides, the gap in r²SCAN with a U was up to 1.5 eV too narrow. We have tested no fluoride, whose gap may be several eV too narrow."], "caution": "Some of these results are doubtful; see the notes after them.", "values": {"magnetic_order": "ferromagnetic", "kind_of_order_is_decided_in_this_method": false, "net_moment_μB_per_formula_unit": 5.0, "magnetisation_T": 0.33, "site_moments_μB": {"Fe": 4.09, "F": 0.09}, "list_of_orders": [{"order": "spins opposed in half of the Fe–Fe pairs at 6.27 Å", "energy_meV_per_magnetic_atom": -0.3}, {"order": "spins opposed in 2/3 of the Fe–Fe pairs at 6.27 Å", "energy_meV_per_magnetic_atom": -0.1}, {"order": "parallel spins", "energy_meV_per_magnetic_atom": 0}, {"order": "no moments", "energy_meV_per_magnetic_atom": 3461}]}, "structure": {"cell": {"a": 8.872}, "sites": [["Rb", "8c", 0.25, 0.25, 0.25], ["K", "4a", 0, 0, 0], ["Fe", "4b", 0.5, 0.5, 0.5], ["F", "24e", 0.2814, 0, 0]], "relaxed_in": "r²SCAN+U (U = 2.5 eV on Fe)", "starting_structure": "a measured one from the Crystallography Open Database"}, "ground_state": {"method": "r²SCAN+U", "program": "dft", "energy_above_hull_meV_per_atom": 0}, "notes_on_the_results": {"notes": ["By their coarse meshes of k-points, the list's energies can be several meV off.", "The lowest orders that were compared lie within 1 meV per magnetic atom of each other, so in this method the crystal would order only below about 10 K, if at all, unless other pairs of spins couple more strongly.", "The magnetic order is undecided, since the lowest states are too close to rank with confidence. One of them has opposed spins and no net moment, and the values are for another.", "No state is clearly lower than this one, of those found from four collinear starts. The list's distances and energies, per Fe, are from rougher runs with fewer k-points, on the structure relaxed from parallel spins. With the full k-points, and relaxed only where that promised a gain, the best other state lies 0.3 meV per Fe lower. That is so slight that parallel spins are shown by convention. The gap depends on the order: in r²SCAN+U and on the same k-points, another state, with opposed spins and no net moment, has a gap that is 0.12 eV wider. In the list, the state at +3461 is a metal."]}}